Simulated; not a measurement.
{"formula": "YMnNiP2", "space_group": "I-4m2", "property": "relaxed structure and formation energy", "method": {"name": "r²SCAN", "program": "dft", "known_error": "On magnetic metals in our tests, it missed measured formation enthalpies by 0.08 eV per atom and volumes by 2% on average. Its competing phases and elements may have used any of our builds. Put on one zero, their energies agreed within 0.13 meV per atom in nine of ten, but about one magnetic run in fifty ended in another state."}, "notes": ["A learned potential took the relaxation's first steps, and DFT finished it. No distortion of lower symmetry was looked for, except any that an order of spins or orbitals brings, so the crystal may be unstable against one.", "The hull is built from a list of measured and predicted phases of these elements, in the same method. Most of those were relaxed by a learned potential and then loosely by DFT, which in a few left the potential's cell as it was.", "In our tests the cohesive energies of 22 transition metals missed by 0.4 eV per atom on average, and a compound carries its elements' errors in proportion.", "The states at the Fermi level are averaged over about 0.1 eV.", "Our list of phases has no other structure of this formula, so none was compared.", "r²SCAN can give a metal moments that are too large, or that the real one lacks, and can choose the wrong order."], "values": {"formation_energy_eV_per_atom": -0.979, "energy_above_hull_meV_per_atom": 154, "cohesive_energy_eV_per_atom": 4.73, "band_gap_eV": 0.0, "states_at_fermi_level_per_eV_per_atom": 0.31, "unenhanced_sommerfeld_coefficient_mJ_per_K2_per_mol_of_atoms": 0.74, "density_g_per_cm3": 5.92, "volume_Å3_per_atom": 14.85, "magnetic_order": "antiferromagnetic", "kind_of_order_is_decided_in_this_method": true, "net_moment_μB_per_formula_unit": 0.0, "dimensions_of_bonding": 3, "is_polar": false, "nearest_neighbours_Å": {"Mn–P": 2.31, "Ni–P": 2.31, "Y–P": 2.98}, "neighbours": {"Y": "8 P at 2.98 Å, 4 Mn at 3.16 Å and 4 Ni at 3.16 Å [2 more P at 3.78 Å]", "Mn": "4 P at 2.31 Å, 4 Ni at 2.72 Å and 4 Y at 3.16 Å [MnP₄ tetrahedron]", "Ni": "4 P at 2.31 Å, 4 Mn at 2.72 Å and 4 Y at 3.16 Å [NiP₄ tetrahedron]", "P": "2 Mn at 2.31 Å, 2 Ni at 2.31 Å, 1 P at 2.43 Å and 4 Y at 2.98 Å"}, "shortest_distances_of_other_pairs_Å": {"Y–Y": 3.85, "Mn–Mn": 3.85, "Ni–Ni": 3.85}, "lowest_mixture_of_other_formulas": [{"formula": "MnNiP", "space_group": "Pnma", "share_of_atoms": 0.6, "formation_energy_eV_per_atom": -0.64, "structure_is_from": "the Materials Project"}, {"formula": "YP", "space_group": "Fm-3m", "share_of_atoms": 0.4, "formation_energy_eV_per_atom": -1.872, "structure_is_from": "the Materials Project"}], "energy_above_that_mixture_meV_per_atom": 154}, "structure": {"cell": {"a": 3.853, "c": 9.999}, "sites": [["Y", "2a", 0, 0, 0], ["Mn", "2c", 0, 0.5, 0.25], ["Ni", "2d", 0, 0.5, 0.75], ["P", "4e", 0, 0, 0.3783]], "relaxed_in": "r²SCAN", "before_relaxation": {"source": "a calculated one from the Alexandria database", "space_group": "I-4m2", "cell": {"a": 3.823, "c": 9.754}, "sites": [["Y", "2a", 0, 0, 0], ["Mn", "2c", 0, 0.5, 0.25], ["Ni", "2d", 0, 0.5, 0.75], ["P", "4e", 0, 0, 0.3729]]}}, "notes_on_the_results": {"notes": ["Through its 8 P, Y shares faces with 4 Y, edges with 4 Y, 4 Mn and 4 Ni, and corners with 8 Mn and 8 Ni. Through its 4 P, Mn shares edges with 4 Y and 4 Ni, and corners with 8 Y and 4 Mn (Mn–P–Mn 113°). Through its 4 P, Ni shares edges with 4 Y and 4 Mn, and corners with 8 Y and 4 Ni (Ni–P–Ni 113°).", "The formation energy is relative to hcp Y (ferromagnetic in r²SCAN, unlike the real metal; the moments lower that metal by about 40 meV per Y atom), antiferromagnetic δ-Mn (lower in r²SCAN than its usual form), ferromagnetic fcc Ni and black P (measured enthalpies usually start from red P or else from white P, which lies higher)."]}, "run_times": {"relaxation_and_ground_state": ["The learned potential PET-OMat, first guess at the structure, which DFT may not use (5 atoms): 10 s on 4 vCPUs (AMD EPYC).", "r²SCAN single point, 8 runs: from 9 s (5 atoms, 512 k-points, light settings) to 68 s (10 atoms, 588 k-points, spin-polarised) on 4 vCPUs (Intel Xeon), summing to 3.6 min.", "r²SCAN single point (10 atoms, 288 k-points, spin-polarised, light settings): 10 s on 16 vCPUs (AMD EPYC).", "r²SCAN relaxation, 2 runs (5 atoms, 512 k-points, 6 steps): 21 s and 35 s (spin-polarised) on 4 vCPUs (Intel Xeon).", "r²SCAN relaxation (10 atoms, 256 k-points, spin-polarised, 6 steps): 13 s on 16 vCPUs (AMD EPYC).", "r²SCAN single point with band energies (10 atoms, 588 k-points, bands at 156 k-points, spin-polarised): 20 s on 16 vCPUs (AMD EPYC).", "Together these used 30 vCPU-minutes."]}}